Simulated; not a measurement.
{"formula": "K4Cu3Cl10", "space_group": "I4/mmm", "property": "magnetic moments under pressure", "method": {"name": "r²SCAN, from cells of slightly less and more volume with the shape and atoms relaxed, at 0 K", "program": "dft", "known_error": "In our tests of r²SCAN on three strongly magnetic metals, the net moment's fall with pressure was within 12% of the measured one in two of them, but three times too small in YFe₂, and in 29 crystals whose d ln m/d ln V was 1 or more, another meta-GGA found no magnetic order in half, and typically differed by a factor of two in the rest."}, "notes": ["The remaining notes are on the crystal's structure and ground state.", "Without a U, r²SCAN can turn an insulating oxide or halide with moments into a metal.", "r²SCAN can give a metal moments that are too large, or that the real one lacks, and can choose the wrong order."], "caution": "Some of these results are doubtful; see the notes after them.", "values": {"log_moment_slope_with_log_volume": null, "hydrostatic_bulk_modulus_GPa": null}, "structure": {"cell": {"a": 4.821, "c": 34.343}, "sites": [["K", "4e", 0, 0, 0.3003], ["K", "4e", 0, 0, 0.4319], ["Cu", "2a", 0, 0, 0], ["Cu", "4e", 0, 0, 0.1397], ["Cl", "4c", 0, 0.5, 0], ["Cl", "4e", 0, 0, 0.0697], ["Cl", "4e", 0, 0, 0.2089], ["Cl", "8g", 0, 0.5, 0.1375]], "relaxed_in": "r²SCAN", "starting_structure": "a calculated one from the Alexandria database"}, "ground_state": {"method": "r²SCAN", "program": "dft", "energy_above_hull_meV_per_atom": 21, "magnetic_order": "ferrimagnetic", "kind_of_order_is_decided_in_this_method": false}, "notes_on_the_results": {"notes": ["Under pressure the cell's shape doesn't follow smoothly, so the numbers that follow may be far off, and don't count as results. With 2% less and more volume (steps of 0.02 in ln V), and the shape and atoms relaxed, in the same magnetic order, the pressure changes by +0.71 and −0.58 GPa, which is a bulk modulus of 32.0 GPa. Each 1% of volume changes a by 0.36% and c by 0.28%. The integral of the spin density's size, which is 0.10 μB per atom, changes by −8.59% when squeezed and by +15.75% when stretched. Those make no single slope, as where the spin state changes. The squeezed side alone gives a d ln m/d ln V of 4.29 and the stretched side 7.88, and neither counts as a result.", "The remaining notes are on the crystal's structure and ground state.", "The magnetic order is undecided, since the lowest states are too close to rank with confidence."]}, "run_times": {"this_property": ["r²SCAN relaxation in a fixed cell, 7 runs (17 atoms, 200 k-points, spin-polarised): from 37 s to 2.4 min (both of those: 4 steps) on 16 vCPUs (Intel Xeon), summing to 8.3 min."]}}